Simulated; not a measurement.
{"title": "On amorphous Al₂O₃ with 7.2 F per nm², one Al atom takes 2 py", "sort": "ligand addition", "process": "A model of a step in thermal atomic layer etching. Materials and reagents are varied systematically, so this pair needn't be a known or workable etch.", "surface": "amorphous Al₂O₃ with 7.2 F per nm². The reacting atom is one of the top Al atoms, chosen for its bonds to F. It starts with 2 O and 2 F as neighbours, of which 1 F is terminal.", "notation": "Each energy is that of its equation's right side less the left, so it's negative where energy is released. What isn't in square brackets is a gas. py is pyridine.", "series": [{"series": "On fluorides and fluorinated surfaces, a metal atom takes 2 py", "what_changes": "the surface", "here": "amorphous Al₂O₃ with 7.2 F per nm²"}, {"series": "On surfaces of Al₂O₃ that end in a halide, a metal atom takes 2 py", "what_changes": "the face or the site", "here": "amorphous Al₂O₃ with 7.2 F per nm²"}, {"series": "On amorphous Al₂O₃ with 7.2 F per nm², one Al atom takes 2 of a neutral base", "what_changes": "the ligand", "here": "py"}, {"series": "On amorphous Al₂O₃ with 7.2 F per nm², one Al atom takes one py after another", "what_changes": "their number", "here": 2}], "method": {"slab": "The slab was cut from a glass that the learned potential PET-MAD-S 1.6 quenched from the melt, and that r²SCAN+rVV10 relaxed to zero stress. Its lower part is held, and carries three split water molecules. That potential placed the water, and annealed the slab, and r²SCAN+rVV10 then chose among several forms. The top's F atoms took the places of the hydroxyls from four split water molecules. A search with that potential then led to a lower form of its top, which DFT confirmed and relaxed. For this record DFT relaxed all but the 52 held atoms of the slab's 103 (Al₃₆H₆O₅₃F₈), in a periodic cell of 10.36 by 10.70 Å at 90° (1.11 nm²) that is 30 Å high.", "dft": "Plane-wave PAW DFT in our DFT code, with a cutoff of 570 eV (around which the plane waves fade out), the Γ point alone, Gaussian smearing of 0.02 eV and a dipole correction. Each gas is one molecule in a box, at the same cutoff. Structures were converged on r²SCAN+rVV10's own forces, to 0.03 eV/Å unless a doubt says otherwise, by our optimiser, in which a learned potential only chooses the next point. Each energy is then a single point with a search for lower electronic states, magnetic ones included. The values in HSE06-D3(BJ), rev-vdW-DF2, RPBE and ωB97M-V are such single points on r²SCAN+rVV10's structures, and not those methods' own minima or saddles. RPBE has no dispersion term, so can put a state that dispersion binds, as it does a large adsorbed molecule, far too high.", "search": "Each changed surface was searched with the potential PET-MAD-S 1.6, learned from r²SCAN without spin, with D3(BJ) added, in 192 to 576 relaxations from random starts, short hot dynamics, ligands placed anew and hops of anions. Only forms in which every ligand is whole and bonded to the reacting atom, and no other metal atom has moved by over 1.6 Å, were counted. Those counts include a deeper search, from new starts and with more moves of anions, for the surface with 2 py on its Al atom and the surface without its Al atom and 3 F. Molecules' shapes and spins were searched with the learned potential OrbMol-v2. DFT relaxed the lowest one or few of each, and its own lowest is given. A lower form may exist."}, "known_errors": ["This sort of step hasn't been checked against measurements on surfaces.", "A search with twice the effort and another seed led DFT to a form of one of the changed surfaces over 0.1 eV lower in 11 of 46 repeated cases (by up to 1.33 eV). Those repeats were made without any deeper search. On halides, slabs with 1.5 to 2.1 times the atoms changed 12 cases' energies by 0.076 eV on average (2.1% of their mean size), and by at most 0.22. VASP, on the same structures and where it found the same total moments, changed 26 cases' energies by 0.035 eV on average (1.3% of their mean size), and by at most 0.18. A finer k-mesh changed 24 cases' energies by 0.007 eV on average (0.2% of their mean size), and by at most 0.08.", "With two or more ligands on the atom, one search alone can miss a far lower form. ", "Molecules and crystals passed our check of the changes between like cases, against measured or tabulated enthalpies, which include the vibrations that these energies lack. r²SCAN+rVV10's mean errors, with their shares of the enthalpies' mean size, were 0.17 eV (5%) for 19 sublimations of halides, 0.10 eV (9%) for 13 gaseous dimers and adducts, 0.31 eV (33%) for 9 gas reactions that each exchange two to four F for Cl (half of it from InF₃ alone) and 0.33 eV (35%) for 4 reactions that form gaseous acetylacetonates. In the first two groups its values mostly lie above the enthalpies. On r²SCAN+rVV10's structures the four shares were 4, 8, 50 and 52% in HSE06-D3(BJ); 11, 10, 39 and 46% in rev-vdW-DF2; 43, 42, 41 and 53% in RPBE; 4, 5, 35 and 24% in ωB97M-V.", "Energies are electronic ones, extrapolated to no smearing, with no zero-point, thermal or entropy terms and no spin–orbit coupling. They hold for this slab and coverage, and the slab's size wasn't varied for this case.", "These are differences between minima. No barrier was calculated, nor any decomposition of the ligands, and each gas is the one written molecule, though some would condense or form larger ones."], "doubts": ["This is one patch of 1.1 nm² of one glass, whose sites differ from each other and from other patches'.", "Some of these results are doubtful; see the notes after them."], "values": [{"quantity": "energy to take up the last ligand", "definition": "[the surface with 1 py on its Al atom] + pyridine → [the surface with 2 py on its Al atom]", "eV": {"r²SCAN+rVV10": -0.77, "HSE06-D3(BJ)": -0.74, "rev-vdW-DF2": -0.7, "RPBE": 0.21, "ωB97M-V": -0.81}, "agreement": "The 4 methods with dispersion agree on the sign, and span 0.11 eV, or 14% of r²SCAN+rVV10's value. RPBE, without dispersion, has the opposite sign to r²SCAN+rVV10."}, {"quantity": "energy for the atom to leave with its ligands", "definition": "[the surface with 2 py on its Al atom] → [the surface without its Al atom and 3 F] + AlF₃(py)₂", "eV": {"r²SCAN+rVV10": 3.13, "HSE06-D3(BJ)": 3.16, "rev-vdW-DF2": 2.65, "RPBE": 0.57, "ωB97M-V": 3.14}, "agreement": "The 4 methods with dispersion agree on the sign, and span 0.51 eV, or 16% of r²SCAN+rVV10's value. RPBE, without dispersion, has the same sign as r²SCAN+rVV10."}, {"quantity": "energy for the atom to leave as its plain halide", "definition": "[the starting surface] → [the surface without its Al atom and 3 F] + AlF₃", "eV": {"r²SCAN+rVV10": 3.32, "HSE06-D3(BJ)": 3.21, "rev-vdW-DF2": 2.76, "RPBE": 1.75, "ωB97M-V": 3.16}, "agreement": "The 4 methods with dispersion agree on the sign, and span 0.56 eV, or 17% of r²SCAN+rVV10's value. RPBE, without dispersion, has the same sign as r²SCAN+rVV10."}, {"quantity": "energy of the whole removal from this site", "definition": "[the starting surface] + 2 pyridine → [the surface without its Al atom and 3 F] + AlF₃(py)₂", "eV": {"r²SCAN+rVV10": 0.42, "HSE06-D3(BJ)": 0.48, "rev-vdW-DF2": 0.16, "RPBE": -0.18, "ωB97M-V": 0.38}, "agreement": "The 4 methods with dispersion agree on the sign, and span 0.32 eV, or 76% of r²SCAN+rVV10's value. RPBE, without dispersion, has the opposite sign to r²SCAN+rVV10."}], "notes": ["With 1 py, 1 of the surface's own F has gone to a new site, and that state's energy includes this, on which the methods can differ much.", "In the search for the surface with 2 py on its Al atom, the learned potential met a form 0.48 eV below its own lowest, in which a ligand was no longer bonded to the reacting atom, and which DFT didn't calculate. That form was passed over, so the state may be metastable.", "With 2 py, 1 of the surface's own F has gone to a new site, and that state's energy includes this, on which the methods can differ much."], "states": {"about": "All of these are r²SCAN+rVV10's, unless a key names another method. An atom's number is its place in the cell, and a bonded neighbour is any atom within about 1.3 times the sum of the covalent radii. A slab's gap and edges are those of the whole thin slab at its k-points, surface states and underside included, so they aren't the material's own. Where a molecule has no bound empty level, its LUMO is a state of its box. The dipole is the whole cell's, and is positive where its positive end is on top. Numbers differ from state to state. Positions are those of the reacting atom, its ligands and their bonded neighbours, or of the atoms around a vacancy, with the vacuum along +z.", "each": [{"state": "the starting surface", "formula": "Al₃₆H₆O₅₃F₈", "bonded_neighbours_Å": {"Al84": "F101 1.64, F100 1.75, O86 1.78, O87 1.80"}, "bonds_that_tie_it_to_the_surface_Å": {"Al84": [1.75, 1.78, 1.8]}, "bader_charges_e": {"Al84": 2.6}, "gap_eV": {"r²SCAN+rVV10": 4.63, "HSE06-D3(BJ)": 5.66}, "band_edges_from_the_vacuum_eV": {"r²SCAN+rVV10": {"highest_filled": -8.27, "lowest_empty": -3.63}, "HSE06-D3(BJ)": {"highest_filled": -9.13, "lowest_empty": -3.47}}, "dipole_e_Å": -1.2, "positions_Å": "Al84 7.92 0.13 15.73; O86 7.71 1.89 15.75; O87 6.61 -0.63 14.77; F100 9.49 0.29 14.96; F101 8.12 -0.68 17.14"}, {"state": "the surface with 1 py on its Al atom", "formula": "Al₃₆C₅H₁₁NO₅₃F₈", "other_starts_relaxed_by_dft_lie_higher_by_eV": [0.45, 0.52], "bonded_neighbours_Å": {"Al84": "F100 1.80, O86 1.83, O87 1.84, O70 1.95, N104 1.95"}, "bonds_that_tie_it_to_the_surface_Å": {"Al84": [1.8, 1.83, 1.84, 1.95]}, "ligands'_bonds_to_metal_atoms_Å": ["py: N104–Al84 1.95"], "rise_from_its_starting_place_Å": -0.49, "bader_charges_e": {"Al84": 2.59, "N104": -1.5, "sum over the ligands": 0.07}, "gap_eV": {"r²SCAN+rVV10": 4.16, "HSE06-D3(BJ)": 5.41}, "dipole_e_Å": -0.37}, {"state": "the surface with 2 py on its Al atom", "formula": "Al₃₆C₁₀H₁₆N₂O₅₃F₈", "other_starts_relaxed_by_dft_lie_higher_by_eV": [0.03, 0.14, 0.18], "bonded_neighbours_Å": {"Al84": "F100 1.78, O86 1.80, O87 1.81, N104 2.01, N115 2.06"}, "bonds_that_tie_it_to_the_surface_Å": {"Al84": [1.78, 1.8, 1.81]}, "ligands'_bonds_to_metal_atoms_Å": ["py: N104–Al84 2.01", "py: N115–Al84 2.06"], "rise_from_its_starting_place_Å": 0.19, "bader_charges_e": {"Al84": 2.58, "N104": -1.47, "N115": -1.45, "sum over the ligands": 0.09}, "gap_eV": {"r²SCAN+rVV10": 3.62, "HSE06-D3(BJ)": 4.84}, "band_edges_from_the_vacuum_eV": {"r²SCAN+rVV10": {"highest_filled": -5.76, "lowest_empty": -2.15}, "HSE06-D3(BJ)": {"highest_filled": -6.6, "lowest_empty": -1.76}}, "dipole_e_Å": 0.35, "positions_Å": "Al84 7.74 0.15 15.92; O86 7.61 1.94 15.72; O87 6.58 -0.69 14.82; F100 9.29 0.34 15.05; N104 8.73 -1.12 17.13; C105 10.07 -1.12 17.20; C106 10.77 -1.97 18.03; C107 10.07 -2.86 18.83; C108 8.69 -2.88 18.75; C109 8.06 -2.01 17.89; H110 10.58 -0.42 16.55; H111 11.85 -1.94 18.01; H112 10.60 -3.54 19.48; H113 8.10 -3.60 19.29; H114 6.98 -2.04 17.77; N115 6.43 0.44 17.49; C116 5.19 -0.06 17.48; C117 4.22 0.36 18.38; C118 4.55 1.31 19.32; C119 5.85 1.80 19.36; C120 6.76 1.35 18.42; H121 4.96 -0.79 16.72; H122 3.22 -0.05 18.30; H123 3.80 1.68 20.02; H124 6.15 2.55 20.08; H125 7.77 1.73 18.39"}, {"state": "pyridine", "formula": "C₅H₅N", "bader_charges_e": {"N1": -1.24}}, {"state": "the surface without its Al atom and 3 F", "formula": "Al₃₅H₆O₅₃F₅", "other_starts_relaxed_by_dft_lie_higher_by_eV": [0.28, 0.71], "bonded_neighbours_Å": {"O84": "Al82 1.69, Al75 1.70", "Al82": "O74 1.68, O84 1.69, O53 1.78, O85 1.92", "Al72": "O74 1.68, O78 1.76, O70 1.80, O59 1.88", "O85": "Al60 1.76, Al51 1.79, Al82 1.92", "Al63": "O77 1.72, O52 1.79, O66 1.80, O48 1.81", "Al60": "O67 1.76, O85 1.76, O47 1.77, O48 1.79", "Al62": "O80 1.75, O67 1.79, O53 1.79, O69 1.83", "Al51": "O85 1.79, O38 1.80, O64 1.82, O59 1.85"}, "gap_eV": {"r²SCAN+rVV10": 4.07, "HSE06-D3(BJ)": 5.1}, "dipole_e_Å": -1.22, "positions_Å": "Al51 5.98 -0.50 11.75; Al60 8.16 1.92 12.06; Al62 6.11 3.45 13.72; Al63 11.06 1.40 13.57; Al72 7.09 -2.19 13.90; Al82 6.81 0.66 14.44; O84 8.17 1.27 15.23; O85 7.17 0.56 12.56"}, {"state": "AlF₃(py)₂", "formula": "AlC₁₀H₁₀N₂F₃", "bonded_neighbours_Å": {"Al1": "F2 1.69, F3 1.69, F4 1.69, N5 2.07, N16 2.07"}, "bader_charges_e": {"Al1": 2.6, "F2": -0.89, "F3": -0.89, "F4": -0.89, "N5": -1.39, "N16": -1.39}, "homo_lumo_gap_eV": {"r²SCAN+rVV10": 5.01, "HSE06-D3(BJ)": 5.8}, "positions_Å": "Al1 8.05 10.78 10.79; F2 8.32 9.63 9.57; F3 6.45 11.01 11.28; F4 9.33 11.65 11.48; N5 7.84 12.26 9.35; C6 7.29 11.96 8.17; C7 7.04 12.93 7.21; C8 7.38 14.25 7.48; C9 7.95 14.55 8.71; C10 8.17 13.53 9.62; H11 7.06 10.92 8.01; H12 6.60 12.64 6.27; H13 7.20 15.02 6.75; H14 8.23 15.56 8.96; H15 8.62 13.70 10.59; N16 8.29 9.32 12.23; C17 9.49 9.09 12.80; C18 9.69 8.06 13.70; C19 8.63 7.24 14.03; C20 7.39 7.48 13.45; C21 7.26 8.53 12.55; H22 10.27 9.78 12.51; H23 10.67 7.92 14.13; H24 8.76 6.43 14.74; H25 6.53 6.86 13.68; H26 6.32 8.77 12.08"}, {"state": "AlF₃", "formula": "AlF₃", "bonded_neighbours_Å": {"Al1": "F4 1.63, F3 1.63, F2 1.63"}, "bader_charges_e": {"Al1": 2.6, "F4": -0.87}}]}, "notes_on_the_results": {"doubts": ["In the surface with 2 py on its Al atom the ligands come within 2.6 Å of their periodic images, so its energy is that of a crowded layer."]}, "run_times": ["r²SCAN+rVV10 relaxation in our DFT code, with the learned potential PET-MAD choosing the steps, 14 runs (99 to 125 atoms): 31 to 148 s each on 16 vCPUs (AMD EPYC, Intel Xeon, Intel Xeon 6975P-C).", "r²SCAN+rVV10 single point in our DFT code, with a search for lower electronic states, 14 runs (99 to 125 atoms): 38 to 243 s each on 16 vCPUs (AMD EPYC, Intel Xeon).", "search for low forms with the learned potential PET-MAD and D3(BJ), 7 runs (99 to 125 atoms): 2,252 to 4,290 s each on 16 vCPUs (AMD EPYC).", "search for low forms with the learned potential PET-MAD and D3(BJ) (103 atoms): 2,153 s on 32 vCPUs (Intel Xeon).", "rev-vdW-DF2 single point in our DFT code, with a search for lower electronic states, 5 runs (99 to 125 atoms): 43 to 75 s each on 16 vCPUs (AMD EPYC, Intel Xeon).", "RPBE single point in our DFT code, with a search for lower electronic states, 5 runs (99 to 125 atoms): 21 to 58 s each on 16 vCPUs (AMD EPYC, Intel Xeon).", "HSE06-D3(BJ) single point in our DFT code, with a search for lower electronic states, 2 runs (99 to 103 atoms): 13 to 14 s each on one H200.", "ωB97M-V single point in our DFT code, with a search for lower electronic states, 2 runs (99 to 103 atoms): 22 to 26 s each on one H200.", "HSE06-D3(BJ) single point in our DFT code, with a search for lower electronic states, 3 runs (99 to 125 atoms): 185 to 328 s each on 16 vCPUs (AMD EPYC, Intel Xeon).", "ωB97M-V single point in our DFT code, with a search for lower electronic states, 3 runs (99 to 125 atoms): 477 to 560 s each on 16 vCPUs (AMD EPYC, Intel Xeon).", "search for a molecule's low forms with the learned potential OrbMol-v2, 3 runs (4 to 26 atoms): 21 to 144 s each on 8 vCPUs (AMD EPYC, Intel Xeon).", "r²SCAN+rVV10 relaxation of a molecule in our DFT code, with the learned potential OrbMol-v2 choosing the steps, 3 runs (4 to 26 atoms): 13 to 208 s each on 16 vCPUs (AMD EPYC).", "r²SCAN+rVV10 single point of a molecule in our DFT code, with a search for lower electronic states, 2 runs (4 to 11 atoms): 29 to 74 s each on 8 vCPUs (AMD EPYC).", "rev-vdW-DF2 single point of a molecule in our DFT code, with a search for lower electronic states, 2 runs (4 to 11 atoms): 18 to 30 s each on 8 vCPUs (AMD EPYC).", "RPBE single point of a molecule in our DFT code, with a search for lower electronic states, 2 runs (4 to 11 atoms): 10 to 16 s each on 8 vCPUs (AMD EPYC).", "HSE06-D3(BJ) single point of a molecule in our DFT code, with a search for lower electronic states, 2 runs (4 to 11 atoms): 20 to 37 s each on 8 vCPUs (AMD EPYC).", "ωB97M-V single point of a molecule in our DFT code, with a search for lower electronic states, 2 runs (4 to 11 atoms): 63 to 92 s each on 8 vCPUs (AMD EPYC).", "r²SCAN+rVV10 single point of a molecule in our DFT code, with a search for lower electronic states (26 atoms): 114 s on 16 vCPUs (AMD EPYC).", "rev-vdW-DF2 single point of a molecule in our DFT code, with a search for lower electronic states (26 atoms): 95 s on 16 vCPUs (Intel Xeon).", "RPBE single point of a molecule in our DFT code, with a search for lower electronic states (26 atoms): 48 s on 16 vCPUs (Intel Xeon).", "HSE06-D3(BJ) single point of a molecule in our DFT code, with a search for lower electronic states (26 atoms): 11 s on one H200.", "ωB97M-V single point of a molecule in our DFT code, with a search for lower electronic states (26 atoms): 22 s on one H200."]}